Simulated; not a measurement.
{"formula": "Cu3PSe4", "space_group": "Pmn2_1", "property": "point defect", "of": {"defect": "F on Se's site", "site": ["Se", "2a", 0, 0.8214, 0.1423]}, "method": {"name": "HSE06 supercell at one k-point, with the atoms held where r²SCAN left them after a search in PBEsol, and corrected for its size", "program": "VASP 6.6.1, with our DFT code for the band gap and the permittivities, and pydefect 0.10.1 for the correction", "known_error": "Twenty donors' levels were 0.13 eV from measured ones on average, but the eight deeper than 0.1 eV were 0.3 off and the worst 1.2."}, "notes": ["Only the nearest neighbours are listed, so longer bonds may be left out.", "The remaining notes are on the crystal's structure and ground state.", "r²SCAN puts Cu's and Ag's filled d levels too high, so such a compound's gap is typically 0.6 to 1.1 eV too narrow, and can close."], "caution": "Some of these results are doubtful; see the notes after them.", "values": {"host_band_gap_eV": 1.06}, "structure": {"cell": {"a": 7.675, "b": 6.668, "c": 6.377}, "sites": [["Cu", "2a", 0, 0.1539, 0], ["Cu", "4b", 0.2465, 0.3242, 0.4897], ["P", "2a", 0, 0.8275, 0.4989], ["Se", "2a", 0, 0.1453, 0.623], ["Se", "2a", 0, 0.8214, 0.1423], ["Se", "4b", 0.2427, 0.6639, 0.6168]], "relaxed_in": "r²SCAN", "starting_structure": "a measured one from the Crystallography Open Database"}, "ground_state": {"method": "r²SCAN", "program": "our DFT code", "energy_above_hull_meV_per_atom": 0, "magnetic_order": "none"}, "notes_on_the_results": {"notes": ["Charges from +1 to −1 were calculated, in a supercell of 64 atoms whose images lie 12.0 Å apart. There, at one mean-value k-point, away from Γ, VASP relaxed ten defect structures with PBEsol, and then, with r²SCAN, the best at each charge that the defect held. A relaxation stops, often at its first step in the second functional, once it is predicted to gain under 4 meV more in the first or 8 meV in the second, and that gain is counted. One that runs out of steps may have up to 50 meV left. The size correction (after Kumagai and Oba) uses a static permittivity of 12.3 to 13.1 by axis, from our DFT code's perturbation theory with r²SCAN. That functional gives this crystal a direct gap of only 0.34 eV, so the permittivity is a rough one, from a coarse k-mesh that avoids the points of high symmetry. Of three sites it is on the one that is lowest at a charge of +1, by 0.06 and 0.07 eV in PBEsol. Its other charges were started only there, and on another site its levels may differ.", "VASP then ran HSE06 on two of the defect's structures and on the perfect cell, with the atoms held. Those are the states that were stable in r²SCAN or might become so, and the hybrid hasn't tested any other charge. The valence-band top is the perfect cell's highest level, moved by r²SCAN's step from its k-point to the true top, and the gap of 1.1 eV is HSE06's by our DFT code.", "As the Fermi level rises through the gap, the defect's charge seems to go from 0 to −1. (0/−1) isn't settled, and came out shallow: no deeper state of its hole was found, and a hydrogen-like model with a calculated band mass of 0.44 free-electron masses binds it by roughly 0.038 eV. No positive state was found to be stable in the gap.", "Counting from the valence-band top, the study from r²SCAN's energies, in the same gap, has (0/−1) shallow, about 0.038 eV from the valence-band top by a hydrogen-like model. Not all of that study's levels are settled.", "At a charge of −1, it has 3 Cu at 2.09 Å, where Se had 1 P at 2.27 Å and 3 Cu at 2.39 Å, and lies 0.8 Å off the site.", "In HSE06 some of the charge is in a band at a charge of 0, so that state is left out.", "These further numbers aren't settled. A state at a charge of 0 isn't counted, since some of the charge is in a band. If it is counted, then by HSE06's own states, at 0 and −1, (0/−1) lies 0.04 eV above the valence-band top. The energy of so spread a hole depends on the cell. At its one k-point, the perfect crystal's highest filled level lies 0.18 eV below the valence-band top, and the hole gains up to 0.10 eV by exchange with itself.", "The study in r²SCAN has this doubt. By a count of its electrons it could be a donor, but no run at a positive charge gave a state that is counted. r²SCAN's valence band lies above HSE06's, and may cover a donor level. So any level near that band may be wrong, and a positive charge may be stable."]}, "run_times": {"this_property": ["Our DFT code, r²SCAN single point (16 atoms, 36 k-points): 10 s on 4 vCPUs (AMD EPYC).", "Our DFT code, HSE06 single point with band energies (16 atoms, 54 k-points, bands at 3 k-points): 4.8 min on 16 vCPUs (AMD EPYC).", "Our DFT code, r²SCAN single point with band energies (16 atoms, 64 k-points, bands at 4 k-points): 28 s on 4 vCPUs (AMD EPYC).", "Our DFT code, r²SCAN DFPT permittivity and Born charges with their ground state (16 atoms, 36 k-points): 5.7 min on 16 vCPUs (AMD EPYC).", "Our DFT code, r²SCAN DFPT Γ-point phonons with their ground state (16 atoms, 36 k-points): 51 min on 16 vCPUs (AMD EPYC).", "pydefect, finite-size charge corrections, 10 runs: 2 to 3 s each on 4 vCPUs (AMD EPYC), summing to 23 s.", "Its runs, timed or not, include those on the perfect crystal, and the semilocal search for the defect's structures."]}}